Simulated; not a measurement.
{"formula": "Ba3WO6", "space_group": "C2/m", "property": "phonon spectrum", "method": {"name": "harmonic phonons by finite displacements in r²SCAN", "program": "Our DFT code for the forces and phonopy 4.13 for the interpolation, with our own scripts for the force constants and sums", "known_error": "In our tests of r²SCAN, 11 of 136 crystals with a measured structure had an imaginary mode, and in 7 crystals whose lowest mode was at 20i to 73i cm⁻¹, VASP's lay within 9 cm⁻¹ of it."}, "notes": ["The force constants are from frozen waves at 6 distinct wavevectors, on a superlattice that is at least 12 Å across.", "The LO–TO splitting is from Born charges and ε∞ found by perturbation theory in our DFT code with r²SCAN.", "The zone's boundary is listed only where a wave doubles the cell.", "The dispersion's lines are in the reciprocal axes of the conventional cell, and run from Γ up to the wave that doubles the primitive cell. A point with * is interpolated, which is least sure for the lowest branches, and can make a real mode imaginary. At ζ = 0 the longitudinal modes have their shift for that direction.", "A negative frequency is an imaginary one.", "Wavevectors q are in the reciprocal axes of the conventional cell.", "The values leave out spin–orbit coupling.", "The remaining notes are on the crystal's structure and ground state.", "In a wide-gap oxide of Ti, V, Nb, Ta, Mo or W, the gap in r²SCAN is typically 0 to 15% below the measured edge of absorption, by our tests."], "caution": "Some of these results are doubtful; see the notes after them.", "structure": {"cell": {"a": 10.536, "b": 6.11, "c": 6.317, "beta": 123.55}, "sites": [["Ba", "2a", 0, 0, 0], ["Ba", "4i", 0.2435, 0, 0.7283], ["W", "2d", 0, 0.5, 0.5], ["O", "4i", 0.2951, 0, 0.1988], ["O", "8j", 0.0583, 0.2774, 0.3519]], "relaxed_in": "r²SCAN", "starting_structure": "a calculated one from the Alexandria database"}, "values": {"has_imaginary_modes": true, "most_imaginary_frequency_cm-1": -41, "most_imaginary_at": "q = (0, 0, 1/2)", "highest_frequency_cm-1": 792, "optical_frequencies_at_gamma_cm-1": [71, 77, 99, 100, 107, 112, 114, 114, 119, 142, 147, 175, 217, 227, 262, 274, 293, 308, 399, 402, 421, 493, 504, 523, 551, 559, 792], "frequencies_at_zone_boundary_cm-1": {"q = (0, 0, 1/2)": [-41, 37, 50, 61, 76, 79, 89, 98, 117, 124, 129, 132, 141, 160, 174, 188, 239, 249, 289, 299, 390, 396, 415, 434, 521, 538, 545, 554, 659, 788], "q = (1, 0, 0)": [-35, 35, 46, 66, 79, 83, 85, 87, 97, 103, 124, 138, 141, 159, 192, 197, 237, 257, 302, 329, 384, 398, 406, 452, 503, 509, 554, 565, 628, 791], "q = (1/2, 1/2, 0)": [-28, 53, 54, 65, 71, 83, 101, 114, 121, 128, 128, 134, 148, 163, 183, 201, 240, 268, 311, 321, 382, 388, 407, 428, 514, 534, 534, 559, 669, 786], "q = (1, 0, 1/2)": [22, 38, 47, 66, 68, 79, 81, 91, 120, 133, 137, 138, 148, 157, 182, 183, 241, 253, 291, 322, 391, 404, 408, 435, 522, 529, 540, 547, 668, 787], "q = (1/2, 1/2, 1/2)": [46, 54, 65, 72, 72, 81, 83, 91, 102, 109, 132, 141, 151, 170, 189, 197, 235, 239, 309, 323, 387, 396, 403, 433, 502, 509, 540, 565, 642, 789]}, "dispersion_cm-1": {"(ζ, 0, 0)": {"ζ = 0": [0, 0, 0, 71, 77, 99, 100, 108, 114, 114, 119, 142, 146, 162, 175, 217, 227, 265, 274, 305, 392, 399, 402, 421, 504, 521, 551, 559, 659, 792], "ζ = 1/2*": [-34, 37, 58, 69, 70, 87, 93, 98, 105, 112, 123, 137, 138, 155, 188, 192, 245, 258, 288, 317, 393, 393, 408, 434, 506, 527, 539, 557, 651, 790], "ζ = 2/3*": [-38, 44, 48, 67, 74, 84, 89, 95, 105, 108, 125, 129, 139, 157, 190, 193, 249, 251, 295, 324, 389, 395, 407, 443, 507, 517, 549, 556, 643, 790], "ζ = 1": [-35, 35, 46, 66, 79, 83, 85, 87, 97, 103, 124, 138, 141, 159, 192, 197, 237, 257, 302, 329, 384, 398, 406, 452, 503, 509, 554, 565, 628, 791]}, "(0, ζ, 0)": {"ζ = 0": [0, 0, 0, 71, 99, 100, 100, 107, 112, 114, 119, 142, 142, 147, 185, 217, 227, 262, 293, 308, 366, 399, 402, 421, 493, 523, 551, 559, 667, 792], "ζ = 1/2*": [32, 38, 49, 63, 82, 92, 96, 99, 114, 126, 137, 150, 151, 158, 184, 203, 245, 267, 311, 326, 353, 404, 411, 426, 500, 530, 543, 567, 665, 788], "ζ = 1": [-35, 35, 46, 66, 79, 83, 85, 87, 97, 103, 124, 138, 141, 159, 192, 197, 237, 257, 302, 329, 384, 398, 406, 452, 503, 509, 554, 565, 628, 791]}, "(0, 0, ζ)": {"ζ = 0": [0, 0, 0, 71, 77, 99, 100, 107, 114, 114, 115, 121, 142, 174, 175, 217, 227, 262, 274, 293, 399, 402, 403, 421, 504, 511, 551, 559, 667, 792], "ζ = 1/4*": [-15, 36, 58, 66, 82, 87, 92, 95, 108, 114, 122, 126, 137, 171, 184, 194, 235, 257, 280, 295, 395, 399, 409, 428, 508, 526, 549, 557, 666, 790], "ζ = 1/2": [-41, 37, 50, 61, 76, 79, 89, 98, 117, 124, 129, 132, 141, 160, 174, 188, 239, 249, 289, 299, 390, 396, 415, 434, 521, 538, 545, 554, 659, 788]}}, "density_of_states": {"bin_width_cm-1": 40, "percent_of_modes": [3, 13, 15, 13, 7, 2, 6, 4, 3, 5, 7, 0, 5, 7, 2, 0, 3, 0, 0, 3], "percent_imaginary": 1.2}, "mean_frequency_cm-1": null, "zero_point_energy_meV_per_atom": null, "vibrational_entropy_J_per_K_mol_atoms": null, "isochoric_heat_capacity_J_per_K_mol_atoms": null}, "ground_state": {"method": "r²SCAN", "program": "our DFT code", "energy_above_hull_meV_per_atom": 30, "magnetic_order": "none"}, "notes_on_the_results": {"notes": ["There are imaginary modes at 3 of the 6 wavevectors that were calculated. The lowest calculated mode is 41i cm⁻¹ at q = (0, 0, 1/2). It has 52% of its kinetic energy on O and 48% on Ba. O moves furthest. So the crystal would distort at 0 K, unless zero-point motion prevents it. Heat can make such a structure stable, which harmonic phonons can't show.", "The optical frequencies at Γ are without the shift of the longitudinal modes, which takes none above the highest.", "The sums over the modes don't count as values, since they need every mode to be real. With every imaginary mode, which is 1.2% of all, taken as a real one of the same size, the sums over the zone give a mean frequency of 268 cm⁻¹, a zero-point energy of 49.8 meV per atom, and at 298 K an entropy of 29.4 and a heat capacity of 20.9 J/(K·mol of atoms). The lowest gap in the spectrum runs from 217 to 227 cm⁻¹.", "The remaining notes are on the crystal's structure and ground state.", "The crystal lies 30 meV per atom above another structure of this formula, one built by analogy with a form of Sr₃WO₆, in space group P1."]}, "run_times": {"this_property": ["Our DFT code, r²SCAN single point, 23 runs (10 atoms, 128 k-points): 12 to 32 s each on 4 vCPUs (AMD EPYC), summing to 9.3 min.", "Our DFT code, r²SCAN single point, 64 runs (20 atoms, 64 k-points): 10 to 24 s each on 16 vCPUs (AMD EPYC), summing to 15 min.", "Our DFT code, r²SCAN DFPT permittivity and Born charges with their ground state (10 atoms, 48 k-points, further k-points of its own for the field's response): 14 s on 16 vCPUs (AMD EPYC).", "phonopy, phonon spectrum and thermal properties from given force constants (10 atoms): 2 s on 4 vCPUs (Intel Xeon).", "phonopy, phonon density of states from given force constants (10 atoms): 2 s on 4 vCPUs (Intel Xeon).", "phonopy, phonon dispersion from given force constants (10 atoms): 1 s on 4 vCPUs (Intel Xeon).", "Together these used 4.8 vCPU-hours."]}}